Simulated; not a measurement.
{"material": "amorphous SiO₂/largely crystalline HfO₂ with an oxide layer of 50% Ta and 50% Zr, at 10.9×10¹⁴ cations/cm²", "family": "thinner and thicker dipole layers between amorphous silica and largely crystalline hafnia", "design": {"dopant": "Ta", "codopant": "Zr", "share": 50, "cations": 12}, "added_cations_1e14_per_cm2": {"Ta": 5.44, "Zr": 5.44}, "method": "Learned potentials made this structure. NEP89 quenched the two films, and PET-MAD relaxed them, and then, with every mass set to 25 u, melted the middle of the stack at 5000 K, held it at 3200 K for 4.5 ps, cooled it to 1400 K in 9 ps and then to 100 K, and relaxed it. r²SCAN at 500 eV (PAW, Γ point, dipole correction) then relaxed it for up to 12 steps, towards 0.12 eV/Å. Atoms tagged 0 stayed where the potentials put them, and those tagged 2 moved as one body. The undoped stacks' and crystalline oxides' values were calculated beforehand in the DFT code, with the same PAW files. A threshold shift is the vacuum step of a blank, which is the same stack with a layer of HfO₂, less this stack's. The blank's layer has as many cations as this one. What HSE06 adds to the blank is taken from a blank with eight. No cell was tested for whether bonds still join the silica to the hafnia.", "check_against_measurements": "At this dose the method failed its check. With La, Al and Y, mean shifts from the blank were 0.37 V off, where predicting no shift gives 0.29, though the three came out in the measured order. From the stack with no layer, which wasn't the check's zero, they were 0.20 V off. The measured values were interpolated or scaled from other doses, and the other elements and quantities are unchecked at this one. Measured with Ta alone, in other stacks: about +0.1 V from a cap of unknown dose (Sato et al., VLSI Symposium 2008). No measured shift was compared for Zr.", "limits": "There is no silicon channel, gate metal or fixed charge, and the layer was put at the interface by hand. The potentials have no explicit long-range electrostatics. PET-MAD's energies favour large dipoles more than r²SCAN's do, so it probably exaggerates differences between layers. The slab's free faces can set its gap. The melt's height is fixed by an assumed volume for each oxide, which the added thickness mostly repeats.", "note": "This is one small glass. Its step scatters from glass to glass by 0.6 to 1.2 V, depending on the layer, so only the mean of many is a prediction. A state's shares are as the DFT code divides it among the atoms, and another division would give other shares.", "zero_of_the_shifts": "The blank only adds HfO₂ to HfO₂, which should shift nothing, yet its vacuum step lies 0.41 ± 0.05 V from that of the stack with no layer, for an unknown cause. So the zero of these shifts is unsure by about that much, and those from the blank were mostly more negative than the measured ones. This layer's mean shift is negative from the blank and positive from the stack with no layer, so the calculation doesn't show which way it moves a threshold.", "threshold_shift_of_all_cells_V": {"mean": -0.177, "standard_error": 0.065, "cells": 128, "mean_from_the_stack_with_no_layer": 0.232}, "r2SCAN": {"vacuum_step_hafnia_less_silica_eV": -0.907, "slab_gap_eV": 3.823, "highest_filled_state_shares": {"O": 0.95, "Si": 0.0, "Hf": 0.05, "Ta": 0.0, "Zr": 0.0}, "lowest_empty_state_shares": {"O": 0.33, "Si": 0.01, "Hf": 0.03, "Ta": 0.42, "Zr": 0.22}, "threshold_shift_V": -0.984, "largest_force_left_eV_per_angstrom": 0.089, "dopants": {"Ta": {"effective_coordination_number": 4.47, "oxygen_bond_angstrom": 1.896, "share_of_its_oxygens_on_Si": 0.16, "share_of_its_oxygens_on_Hf": 0.4}, "Zr": {"effective_coordination_number": 5.12, "oxygen_bond_angstrom": 2.074, "share_of_its_oxygens_on_Si": 0.07, "share_of_its_oxygens_on_Hf": 0.52}}, "Si_O_Si_bridges": 45, "oxygens_on_one_Si": 6, "O_O_bonds": 0}, "structure_from_the_learned_potentials": {"cell_angstrom": [10.5, 10.5, 31.0], "elements": "O Si O O O O O O Si Si O O O Si O O O Si O O Si O O O Si Si O Si Si Si Si O O O O O O Si Si O Si O Si O O O O O Si Si O O O Si O O O Si O O Si O Si O O Si Si O O O O O Hf O O O Hf O O O O O O O O O Hf O Hf O O O O O O O Hf O O O O O Hf O Hf O O O Hf O Hf Hf Hf O O O Hf O Hf Hf O O O Hf Hf O Hf O Hf O O Hf O O O Hf O Hf Hf Hf O Hf O O O O O O Ta O O O O Zr O Zr O Zr O Ta O O O O Ta O Ta O O O Zr Zr O O O O O O O Zr Ta O Ta", "tags": "110000110001111101010001101100011000100010010101110001001001010101101000212111222211222212122122111221111212222212121111211221222122111112122111111111111111111111111111111111111111111", "positions_angstrom": [[0.304, 4.287, 12.083], [0.709, 1.179, 9.412], [7.84, 9.416, 5.836], [8.157, 5.403, 7.625], [1.144, 0.239, 6.083], [3.814, 4.537, 5.823], [9.811, 8.671, 10.401], [6.362, 1.211, 10.122], [5.002, 1.686, 6.358], [2.759, 5.348, 6.786], [5.724, 2.92, 5.612], [3.285, 10.263, 12.14], [4.21, 10.378, 9.581], [3.835, 9.392, 10.817], [5.127, 8.551, 11.29], [3.455, 5.688, 11.123], [7.448, 3.324, 9.134], [10.243, 5.518, 11.148], [1.737, 1.59, 8.205], [2.764, 8.223, 10.428], [8.158, 5.497, 5.998], [0.932, 2.723, 5.885], [3.029, 6.828, 6.204], [9.246, 5.012, 10.001], [2.311, 6.834, 11.118], [9.995, 9.21, 8.888], [8.628, 9.026, 12.857], [1.077, 2.974, 11.527], [6.322, 9.556, 6.402], [4.019, 7.942, 6.82], [8.679, 4.283, 8.676], [5.642, 6.096, 10.062], [1.005, 6.222, 10.404], [1.177, 5.092, 6.685], [6.14, 9.698, 8.02], [0.122, 8.522, 5.84], [3.037, 9.098, 14.856], [4.744, 5.787, 8.682], [5.435, 4.437, 6.067], [9.903, 0.354, 8.938], [6.012, 7.198, 11.22], [5.652, 0.36, 5.742], [0.051, 3.935, 6.463], [6.021, 6.692, 12.833], [9.838, 3.474, 7.857], [4.974, 3.576, 10.12], [8.956, 8.503, 7.876], [1.413, 0.228, 10.548], [1.672, 0.208, 12.162], [6.458, 2.846, 10.333], [4.578, 7.365, 8.257], [5.369, 8.294, 5.988], [9.338, 4.465, 5.509], [8.883, 8.06, 11.588], [8.583, 6.984, 5.598], [2.973, 9.179, 6.729], [0.177, 2.43, 10.297], [1.333, 9.26, 6.686], [5.412, 1.902, 7.904], [2.495, 3.316, 10.856], [9.041, 8.372, 6.254], [7.503, 7.66, 10.866], [1.845, 1.586, 6.585], [9.551, 6.642, 12.095], [5.596, 4.886, 7.629], [3.851, 4.101, 11.18], [5.555, 0.521, 8.89], [3.397, 1.702, 6.176], [1.989, 7.162, 12.667], [3.217, 5.222, 8.369], [0.969, 8.95, 8.243], [6.674, 5.241, 5.368], [6.553, 7.712, 25.205], [0.961, 7.206, 19.33], [0.009, 5.974, 25.579], [5.07, 0.318, 16.717], [8.646, 0.796, 21.32], [5.68, 5.566, 17.632], [2.451, 9.47, 25.626], [5.256, 9.461, 25.575], [2.769, 4.214, 23.802], [0.05, 4.225, 23.616], [4.28, 2.433, 22.046], [4.078, 5.879, 21.987], [2.451, 5.964, 25.62], [8.025, 0.715, 23.814], [6.551, 0.713, 25.202], [7.697, 9.466, 25.632], [0.097, 4.09, 21.31], [0.056, 0.716, 23.619], [8.875, 7.937, 19.229], [0.001, 2.477, 25.57], [2.775, 0.715, 23.811], [2.325, 6.274, 15.272], [5.306, 7.706, 23.617], [8.028, 7.719, 23.821], [3.698, 1.417, 17.951], [5.92, 9.224, 21.522], [2.808, 1.37, 15.899], [5.299, 4.211, 23.609], [2.445, 2.469, 25.621], [6.356, 8.459, 17.704], [5.127, 0.512, 21.318], [9.071, 9.409, 21.909], [6.253, 3.801, 18.338], [0.058, 7.731, 23.626], [2.068, 0.366, 18.686], [8.022, 4.221, 23.809], [3.889, 5.964, 24.092], [7.692, 2.466, 25.62], [9.14, 5.969, 24.105], [1.302, 4.218, 25.199], [9.124, 7.971, 17.259], [5.304, 0.708, 23.614], [0.889, 9.436, 20.462], [5.254, 5.957, 25.571], [5.661, 7.187, 21.623], [8.992, 2.819, 22.018], [10.004, 7.867, 20.86], [9.059, 2.4, 18.647], [5.25, 2.464, 25.568], [0.347, 9.029, 17.438], [7.553, 4.251, 14.452], [1.307, 7.719, 25.209], [1.302, 0.718, 25.204], [7.032, 5.803, 21.711], [3.891, 9.465, 24.098], [7.697, 5.962, 25.63], [9.135, 2.47, 24.096], [9.996, 6.119, 17.036], [0.007, 9.477, 25.59], [3.886, 2.465, 24.091], [1.62, 2.823, 21.759], [5.297, 4.053, 20.194], [7.71, 3.571, 19.817], [6.823, 3.805, 21.606], [1.89, 3.985, 16.879], [6.547, 4.214, 25.197], [1.782, 1.074, 20.669], [9.144, 9.47, 24.11], [2.776, 7.717, 23.814], [3.416, 3.986, 21.094], [3.232, 10.411, 21.408], [9.882, 5.996, 21.677], [5.0, 4.29, 15.001], [1.396, 1.789, 12.63], [5.209, 0.619, 19.214], [5.576, 1.621, 14.126], [5.969, 3.372, 13.66], [4.381, 3.784, 12.645], [10.181, 1.1, 14.712], [1.792, 4.941, 20.327], [0.878, 9.709, 13.137], [6.798, 0.018, 17.91], [7.178, 1.994, 17.637], [9.55, 9.798, 14.482], [8.156, 0.474, 19.39], [0.854, 2.331, 15.751], [4.981, 7.221, 19.782], [1.789, 7.793, 14.417], [10.236, 4.05, 19.237], [10.231, 3.998, 15.202], [0.024, 8.117, 15.078], [6.858, 3.162, 11.876], [6.204, 7.392, 14.621], [3.142, 6.03, 17.961], [1.645, 8.944, 18.72], [8.407, 9.656, 16.301], [7.866, 6.863, 15.542], [5.878, 9.169, 14.501], [1.149, 5.304, 18.376], [3.669, 4.919, 16.347], [4.84, 6.944, 15.75], [6.822, 1.665, 21.529], [3.033, 2.413, 19.657], [4.503, 3.19, 17.496], [10.396, 1.898, 17.328], [8.154, 4.163, 17.281], [3.368, 8.61, 17.984], [4.339, 0.179, 14.93], [4.852, 7.318, 17.987], [10.243, 1.556, 20.25], [8.774, 4.956, 15.764]]}, "structure_after_r2SCAN": {"cell_angstrom": [10.5, 10.5, 31.0], "elements": "O Si O O O O O O Si Si O O O Si O O O Si O O Si O O O Si Si O Si Si Si Si O O O O O O Si Si O Si O Si O O O O O Si Si O O O Si O O O Si O O Si O Si O O Si Si O O O O O Hf O O O Hf O O O O O O O O O Hf O Hf O O O O O O O Hf O O O O O Hf O Hf O O O Hf O Hf Hf Hf O O O Hf O Hf Hf O O O Hf Hf O Hf O Hf O O Hf O O O Hf O Hf Hf Hf O Hf O O O O O O Ta O O O O Zr O Zr O Zr O Ta O O O O Ta O Ta O O O Zr Zr O O O O O O O Zr Ta O Ta", "tags": "110000110001111101010001101100011000100010010101110001001001010101101000212111222211222212122122111221111212222212121111211221222122111112122111111111111111111111111111111111111111111", "positions_angstrom": [[0.364, 4.279, 12.05], [0.716, 1.168, 9.409], [7.84, 9.416, 5.836], [8.157, 5.403, 7.625], [1.144, 0.239, 6.083], [3.814, 4.537, 5.823], [9.868, 8.654, 10.388], [6.367, 1.179, 10.103], [5.002, 1.686, 6.358], [2.759, 5.348, 6.786], [5.724, 2.92, 5.612], [3.353, 10.236, 12.109], [4.206, 10.359, 9.559], [3.879, 9.341, 10.78], [5.188, 8.515, 11.234], [3.488, 5.611, 11.082], [7.448, 3.324, 9.134], [10.286, 5.492, 11.11], [1.737, 1.59, 8.205], [2.809, 8.171, 10.412], [8.158, 5.497, 5.998], [0.932, 2.723, 5.885], [3.029, 6.828, 6.204], [9.258, 4.988, 9.996], [2.345, 6.762, 11.059], [9.995, 9.21, 8.888], [8.598, 8.96, 12.771], [1.102, 2.949, 11.504], [6.322, 9.556, 6.402], [4.019, 7.942, 6.82], [8.679, 4.283, 8.676], [5.665, 6.053, 10.025], [1.034, 6.181, 10.326], [1.177, 5.092, 6.685], [6.14, 9.698, 8.02], [0.122, 8.522, 5.84], [3.116, 8.935, 14.71], [4.744, 5.787, 8.682], [5.435, 4.437, 6.067], [9.903, 0.354, 8.938], [6.079, 7.162, 11.142], [5.652, 0.36, 5.742], [0.051, 3.935, 6.463], [6.12, 6.578, 12.701], [9.838, 3.474, 7.857], [4.969, 3.534, 10.042], [8.956, 8.503, 7.876], [1.47, 0.222, 10.516], [1.732, 0.19, 12.123], [6.445, 2.817, 10.27], [4.578, 7.365, 8.257], [5.369, 8.294, 5.988], [9.338, 4.465, 5.509], [8.905, 8.008, 11.518], [8.583, 6.984, 5.598], [2.973, 9.179, 6.729], [0.16, 2.387, 10.319], [1.333, 9.26, 6.686], [5.412, 1.902, 7.904], [2.493, 3.264, 10.774], [9.041, 8.372, 6.254], [7.555, 7.622, 10.732], [1.845, 1.586, 6.585], [9.576, 6.605, 12.048], [5.596, 4.886, 7.629], [3.862, 4.015, 11.135], [5.548, 0.511, 8.875], [3.397, 1.702, 6.176], [1.988, 7.05, 12.598], [3.217, 5.222, 8.369], [0.969, 8.95, 8.243], [6.674, 5.241, 5.368], [6.782, 7.407, 24.83], [1.164, 6.952, 19.102], [0.238, 5.669, 25.203], [5.182, 0.095, 16.413], [8.84, 0.5, 20.956], [5.858, 5.346, 17.362], [2.68, 9.165, 25.25], [5.485, 9.156, 25.2], [2.999, 3.91, 23.426], [0.279, 3.921, 23.24], [4.468, 2.126, 21.673], [4.333, 5.596, 21.627], [2.681, 5.659, 25.244], [8.254, 0.411, 23.439], [6.78, 0.408, 24.826], [7.926, 9.161, 25.256], [0.31, 3.804, 21.006], [0.285, 0.412, 23.243], [9.064, 7.662, 18.996], [0.231, 2.172, 25.194], [3.004, 0.41, 23.435], [2.374, 6.128, 15.195], [5.535, 7.402, 23.242], [8.257, 7.415, 23.446], [3.841, 1.213, 17.647], [6.197, 8.964, 21.157], [2.936, 1.203, 15.576], [5.528, 3.907, 23.234], [2.674, 2.164, 25.245], [6.551, 8.226, 17.373], [5.349, 0.231, 20.951], [9.273, 9.125, 21.567], [6.448, 3.564, 18.012], [0.287, 7.426, 23.25], [2.263, 0.107, 18.393], [8.251, 3.916, 23.433], [4.119, 5.659, 23.717], [7.922, 2.161, 25.245], [9.369, 5.665, 23.73], [1.531, 3.913, 24.823], [9.276, 7.772, 17.032], [5.534, 0.403, 23.239], [1.096, 9.19, 20.22], [5.484, 5.652, 25.195], [5.931, 6.914, 21.283], [9.21, 2.518, 21.646], [10.23, 7.57, 20.599], [9.265, 2.138, 18.317], [5.48, 2.16, 25.192], [0.515, 8.798, 17.23], [7.728, 4.082, 14.233], [1.537, 7.415, 24.833], [1.531, 0.414, 24.828], [7.28, 5.517, 21.34], [4.12, 9.16, 23.722], [7.927, 5.658, 25.254], [9.364, 2.165, 23.72], [10.163, 5.932, 16.816], [0.236, 9.173, 25.214], [4.115, 2.161, 23.716], [1.822, 2.527, 21.459], [5.498, 3.76, 19.859], [7.911, 3.293, 19.465], [7.038, 3.518, 21.254], [2.042, 3.761, 16.619], [6.777, 3.909, 24.822], [1.981, 0.804, 20.378], [9.373, 9.165, 23.734], [3.005, 7.412, 23.438], [3.622, 3.719, 20.775], [3.462, 10.11, 21.035], [10.064, 5.691, 21.387], [5.204, 4.294, 14.792], [1.478, 1.777, 12.619], [5.378, 0.447, 18.875], [5.72, 1.493, 13.953], [6.085, 3.25, 13.522], [4.403, 3.589, 12.562], [10.121, 1.068, 14.477], [1.976, 4.675, 20.056], [0.936, 9.668, 13.053], [6.964, -0.173, 17.532], [7.377, 1.775, 17.252], [9.612, 9.732, 14.33], [8.318, 0.23, 19.031], [1.005, 2.191, 15.409], [5.178, 7.01, 19.491], [1.84, 7.644, 14.361], [10.428, 3.785, 18.932], [10.436, 3.895, 14.918], [0.048, 7.986, 14.917], [6.928, 3.171, 11.76], [6.333, 7.251, 14.489], [3.327, 5.766, 17.765], [1.836, 8.704, 18.488], [8.53, 9.524, 16.133], [8.013, 6.694, 15.358], [5.999, 9.015, 14.304], [1.301, 5.076, 18.119], [3.81, 4.708, 16.159], [4.914, 6.803, 15.546], [7.032, 1.395, 21.184], [3.174, 2.191, 19.326], [4.685, 2.97, 17.169], [10.643, 1.687, 17.02], [8.365, 3.948, 17.002], [3.537, 8.347, 17.705], [4.43, 0.014, 14.638], [5.039, 7.111, 17.703], [10.445, 1.249, 19.892], [8.959, 4.804, 15.515]]}, "run_times": ["melt and quench of 2 cells with the learned potential PET-MAD, 64 runs (183 atoms): 2,191 to 5,471 s each on 4 vCPUs (AMD EPYC, Intel Xeon).", "r²SCAN relaxation, 128 runs (183 atoms): 156 to 1,100 s each on 16 vCPUs (AMD EPYC, Intel Xeon).", "HSE06 single point, 4 runs (183 atoms): 549 to 808 s each on 16 vCPUs (AMD EPYC)."]}